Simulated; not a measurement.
{"material": "amorphous Dy₀.₉Zr₀.₁O₁.₅₅ on InSb", "family": "amorphous insulators on silicon, germanium and other cubic channels", "design": {"channel": "InSb", "host": "Dy", "guest": "Zr", "share": 0.1, "nitrogen": 0}, "what": "one cell of amorphous Dy₀.₉Zr₀.₁O₁.₅₅", "formula": "Dy34Zr4O59", "method": "Quenched from the melt with the learned potential PET-MAD, which also gave the vibrations, and relaxed with its cell in r²SCAN (our DFT code). The gap with vibrations is from one snapshot, so its difference from the gap at rest is noisy. A gap is at Γ. It passes over one filled level for every 20 anions, and up to as many empty ones that are spread over fewer than ten atoms. The optical permittivity is from r²SCAN in VASP.", "check_against_measurements": {"summary": "This method failed its check, against internal photoemission from one group on 12 channels and photoemission from seven groups on silicon. Between channels, a change in the insulator's conduction edge over the channel's valence edge was 0.68 eV off (root mean square), where 0.5 was allowed and predicting no change gives 0.70. A change of insulator was 0.69 eV off for electrons, against 0.64, and 0.87 for holes, against 0.92. Without silica, both were about twice as far off as predicting no change. Against internal photoemission, the conduction edges of insulators other than silica lay 0.5 eV too low on silicon, on average, and 0.5 eV too high on germanium. Barriers for holes were 0.7 eV too high on average, and Al₂O₃'s and HfO₂'s on silicon 0.9 to 2.3 eV too high. Nine of the alloy channels weren't compared, SiGe among them. The channel's gap, which the barrier for electrons subtracts, is unchecked, as are the density, the permittivity and the bonds.", "properties": {}}, "known_limit": "Where our DFT code holds a lanthanide's 4f shell in the core, it uses pslibrary's PAW files with an added f projector. That projector was set by agreement with VASP, so a repeat in VASP isn't wholly independent.", "caveats": ["The learned potential treated Dy as Y. DFT has Dy with its 4f shell in the core, so the edges leave out any 4f levels.", "By our own rule, a cell is partly crystallised if its cations' strongest Bragg peak is over half a perfect crystal's. Glassy ones have 0.15 to 0.4 of it, and some lie between.", "The hybrid's gaps of these glasses can miss those of real films by about 2 eV either way. Silica's is 9.9 eV against a measured 8.9 (Afanas'ev and Stesmans, 2000)."], "quench_ps": 13.8, "partly_crystallised": true, "density_g_cm3": 7.981, "optical_permittivity_zz": 3.924, "gap_ev": {"r2scan": 3.67, "hse06": 4.643, "dielectric_dependent_pbe0": 5.414, "dielectric_dependent_pbe0_with_vibrations": 5.391}, "cations": {"Dy": {"anions_around": 6.118, "median_bond_angstrom": 2.285}, "Zr": {"anions_around": 6.0, "median_bond_angstrom": 2.121}}, "largest_force_left_ev_angstrom": 0.015, "structure_from_learned_potential": {"lattice_angstrom": [[11.338, 0.0, 0.0], [0.0, 11.338, 0.0], [0.0, 0.0, 11.338]], "sites_fractional": [["O", 0.5165, 0.5221, 0.0075], ["Dy", 0.7159, 0.9401, 0.9094], ["Dy", 0.1913, 0.092, 0.8408], ["Dy", 0.5835, 0.8654, 0.1855], ["O", 0.6004, 0.5835, 0.4836], ["O", 0.1097, 0.3097, 0.3283], ["O", 0.2119, 0.0546, 0.4614], ["Dy", 0.1392, 0.5235, 0.9863], ["O", 0.1386, 0.7389, 0.6938], ["Dy", 0.4751, 0.1138, 0.0243], ["O", 0.6773, 0.2894, 0.6138], ["Zr", 0.867, 0.5264, 0.812], ["Dy", 0.8343, 0.3709, 0.5609], ["O", 0.195, 0.5184, 0.588], ["O", 0.9695, 0.4798, 0.6489], ["O", 0.3184, 0.6244, 0.3443], ["O", 0.734, 0.524, 0.6869], ["Dy", 0.054, 0.1324, 0.3866], ["O", 0.1579, 0.91, 0.9476], ["O", 0.4592, 0.2928, 0.7306], ["O", 0.8183, 0.5635, 0.1883], ["Dy", 0.9377, 0.2821, 0.9781], ["O", 0.3585, 0.786, 0.5871], ["Dy", 0.1474, 0.7055, 0.2792], ["O", 0.665, 0.1773, 0.3419], ["Dy", 0.8968, 0.8643, 0.3596], ["Dy", 0.4069, 0.3877, 0.8935], ["O", 0.5974, 0.8411, 0.5432], ["O", 0.8142, 0.2785, 0.1342], ["Dy", 0.5478, 0.4339, 0.6175], ["O", 0.5667, 0.6815, 0.2579], ["O", 0.969, 0.2359, 0.5523], ["O", 0.9864, 0.6424, 0.9322], ["O", 0.3418, 0.3898, 0.2629], ["Dy", 0.3333, 0.0308, 0.2974], ["Dy", 0.232, 0.2714, 0.1435], ["Zr", 0.7603, 0.1171, 0.2132], ["O", 0.9259, 0.0593, 0.2414], ["O", 0.2424, 0.6701, 0.1005], ["Dy", 0.3106, 0.8204, 0.0014], ["O", 0.308, 0.197, 0.9608], ["O", 0.6532, 0.8042, 0.7765], ["O", 0.2387, 0.4916, 0.8203], ["Dy", 0.4946, 0.2874, 0.332], ["Dy", 0.6244, 0.1897, 0.7719], ["Dy", 0.4088, 0.5425, 0.1719], ["Dy", 0.0341, 0.9818, 0.0896], ["O", 0.8969, 0.8844, 0.9687], ["O", 0.4764, 0.5456, 0.755], ["Dy", 0.2389, 0.447, 0.4102], ["O", 0.543, 0.0735, 0.63], ["O", 0.0224, 0.4136, 0.8575], ["O", 0.0534, 0.3889, 0.0966], ["O", 0.722, 0.94, 0.3017], ["O", 0.0677, 0.5542, 0.3553], ["Dy", 0.5794, 0.6611, 0.8855], ["Dy", 0.487, 0.9052, 0.7099], ["Zr", 0.6927, 0.5585, 0.3215], ["O", 0.4023, 0.7611, 0.849], ["O", 0.4054, 0.3621, 0.4966], ["O", 0.9269, 0.9986, 0.4866], ["O", 0.0405, 0.1294, 0.9627], ["O", 0.6656, 0.7856, 0.0304], ["Dy", 0.0203, 0.6494, 0.5531], ["Dy", 0.919, 0.0818, 0.6524], ["Dy", 0.5976, 0.0168, 0.4521], ["Zr", 0.127, 0.4019, 0.7096], ["O", 0.8063, 0.4315, 0.3872], ["O", 0.542, 0.0227, 0.8666], ["O", 0.0923, 0.799, 0.4395], ["O", 0.3127, 0.011, 0.7066], ["O", 0.4061, 0.178, 0.1953], ["O", 0.1651, 0.078, 0.2072], ["O", 0.0615, 0.9799, 0.7216], ["O", 0.7866, 0.0799, 0.7898], ["O", 0.8961, 0.7056, 0.7079], ["Dy", 0.4682, 0.7305, 0.4339], ["Dy", 0.368, 0.1754, 0.5997], ["Dy", 0.9555, 0.4245, 0.2621], ["Dy", 0.6804, 0.415, 0.0403], ["O", 0.8408, 0.7011, 0.4508], ["O", 0.5648, 0.2781, 0.9606], ["O", 0.5916, 0.4397, 0.2362], ["O", 0.2953, 0.4315, 0.047], ["O", 0.992, 0.8015, 0.1927], ["O", 0.6606, 0.0408, 0.0879], ["Dy", 0.0155, 0.8135, 0.8242], ["Dy", 0.7244, 0.7085, 0.6088], ["O", 0.7952, 0.3658, 0.8782], ["Dy", 0.1927, 0.9043, 0.586], ["O", 0.44, 0.1274, 0.4255], ["Dy", 0.3091, 0.6438, 0.7102], ["Dy", 0.8514, 0.7104, 0.0592], ["O", 0.1944, 0.2422, 0.7039], ["O", 0.4686, 0.9006, 0.3455], ["O", 0.4116, 0.9357, 0.1108], ["O", 0.7531, 0.5822, 0.9401]]}, "structure_after_r2scan": {"lattice_angstrom": [[11.186, -0.364, -0.234], [-0.364, 11.201, -0.343], [-0.234, -0.343, 11.376]], "sites_fractional": [["O", 0.5051, 0.529, 0.0006], ["Dy", 0.7242, 0.9462, 0.9225], ["Dy", 0.2002, 0.0926, 0.8353], ["Dy", 0.5828, 0.8604, 0.1836], ["O", 0.5929, 0.5871, 0.4825], ["O", 0.0471, 0.3127, 0.375], ["O", 0.2318, 0.0584, 0.4665], ["Dy", 0.1235, 0.5128, 0.9798], ["O", 0.1376, 0.7345, 0.683], ["Dy", 0.4857, 0.1146, 0.0277], ["O", 0.7252, 0.3377, 0.6608], ["Zr", 0.8349, 0.4836, 0.8018], ["Dy", 0.8467, 0.3247, 0.5228], ["O", 0.1705, 0.5049, 0.5839], ["O", 0.9391, 0.4825, 0.6436], ["O", 0.3113, 0.6198, 0.3409], ["O", 0.701, 0.5718, 0.7183], ["Dy", 0.0684, 0.1238, 0.3862], ["O", 0.1655, 0.9058, 0.9408], ["O", 0.4847, 0.2964, 0.7251], ["O", 0.808, 0.5594, 0.1814], ["Dy", 0.9225, 0.2527, 0.9713], ["O", 0.3573, 0.7842, 0.5829], ["Dy", 0.1475, 0.7048, 0.2757], ["O", 0.733, 0.1847, 0.3926], ["Dy", 0.9012, 0.8627, 0.3526], ["Dy", 0.3902, 0.3814, 0.876], ["O", 0.6012, 0.8527, 0.5456], ["O", 0.8154, 0.2684, 0.1434], ["Dy", 0.5576, 0.4431, 0.6212], ["O", 0.5623, 0.6821, 0.2575], ["O", 0.9926, 0.2343, 0.6179], ["O", 0.9717, 0.6284, 0.9049], ["O", 0.3162, 0.3808, 0.2581], ["Dy", 0.3451, 0.0328, 0.2961], ["Dy", 0.2251, 0.2529, 0.1131], ["Zr", 0.7757, 0.1156, 0.2336], ["O", 0.9341, 0.0475, 0.2343], ["O", 0.2372, 0.6635, 0.0963], ["Dy", 0.311, 0.8072, 0.9915], ["O", 0.3227, 0.1892, 0.9598], ["O", 0.6595, 0.8174, 0.778], ["O", 0.2185, 0.5007, 0.8178], ["Dy", 0.4776, 0.309, 0.3319], ["Dy", 0.6406, 0.2068, 0.7925], ["Dy", 0.3982, 0.5366, 0.1644], ["Dy", 0.0466, 0.9739, 0.0856], ["O", 0.9056, 0.8786, 0.9619], ["O", 0.4582, 0.5354, 0.7484], ["Dy", 0.2203, 0.4476, 0.4069], ["O", 0.5647, 0.0839, 0.634], ["O", 0.0026, 0.3826, 0.8487], ["O", 0.0449, 0.3804, 0.0968], ["O", 0.7242, 0.9423, 0.3066], ["O", 0.0609, 0.5576, 0.3483], ["Dy", 0.5847, 0.6552, 0.8703], ["Dy", 0.4951, 0.9116, 0.7104], ["Zr", 0.6971, 0.574, 0.3285], ["O", 0.4083, 0.7634, 0.8399], ["O", 0.3935, 0.3673, 0.4974], ["O", 0.9328, 0.0134, 0.4794], ["O", 0.0739, 0.1386, 0.987], ["O", 0.6745, 0.7858, 0.0299], ["Dy", 0.0092, 0.6414, 0.5417], ["Dy", 0.9182, 0.0621, 0.6641], ["Dy", 0.6109, 0.0235, 0.4569], ["Zr", 0.1044, 0.3829, 0.7019], ["O", 0.7999, 0.4456, 0.3918], ["O", 0.5595, 0.0324, 0.8687], ["O", 0.0854, 0.8013, 0.4332], ["O", 0.3246, 0.0171, 0.706], ["O", 0.4093, 0.1788, 0.1938], ["O", 0.1704, 0.081, 0.2208], ["O", 0.0683, 0.9779, 0.7187], ["O", 0.8192, 0.1028, 0.8309], ["O", 0.9051, 0.7716, 0.6531], ["Dy", 0.4668, 0.7316, 0.4307], ["Dy", 0.3797, 0.1757, 0.5971], ["Dy", 0.9354, 0.4183, 0.2514], ["Dy", 0.6672, 0.4276, 0.0512], ["O", 0.8164, 0.7023, 0.4231], ["O", 0.5542, 0.2822, 0.961], ["O", 0.5771, 0.4412, 0.2313], ["O", 0.2826, 0.4205, 0.0331], ["O", 0.9962, 0.7985, 0.1864], ["O", 0.6626, 0.0416, 0.1024], ["Dy", 0.0158, 0.8031, 0.8135], ["Dy", 0.722, 0.7248, 0.6075], ["O", 0.774, 0.348, 0.8972], ["Dy", 0.1974, 0.8995, 0.5844], ["O", 0.4665, 0.1405, 0.4223], ["Dy", 0.3012, 0.6358, 0.7017], ["Dy", 0.8529, 0.7034, 0.0482], ["O", 0.2267, 0.2589, 0.7283], ["O", 0.4709, 0.9012, 0.3454], ["O", 0.4118, 0.9315, 0.1098], ["O", 0.7446, 0.5671, 0.94]]}, "run_times": ["r²SCAN and HSE06 on the channel's crystal in our DFT code (8 atoms): 59 s on 16 vCPUs (AMD EPYC).", "melt, quench and vibrations of the glass with PET-MAD, 6 runs (97 atoms): 783 to 2,592 s each on 4 vCPUs (AMD EPYC, Intel Xeon).", "r²SCAN relaxation of the glass in our DFT code, 6 runs (97 atoms): 137 to 662 s each on 16 vCPUs (AMD EPYC, Intel Xeon).", "levels of the glass in our DFT code, once with HSE06 and twice with dielectric-dependent PBE0, 6 runs (97 atoms): 318 to 1,573 s each on 16 vCPUs (Intel Xeon).", "melt and quench of the insulator on the channel with PET-MAD, 10 runs (271 atoms): 553 to 1,499 s each on 16 vCPUs (AMD EPYC, Intel Xeon).", "r²SCAN relaxation of the stack in our DFT code, 10 runs (271 atoms): 380 to 994 s each on 16 vCPUs (Intel Xeon)."]}